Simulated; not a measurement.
{"material": "amorphous Si₇₉Al₁₁Mg₁₀ oxide", "family": "silicate glasses and oxynitrides", "design": {"base": "Si", "second": "Al", "second_percent": 11, "third": "Mg", "third_percent": 10, "fourth": null, "fourth_percent": 0, "nitrogen": 0}, "nominal_atomic_percent": {"Al": 3.87, "Mg": 3.51, "O": 64.85, "Si": 27.77}, "method": "The learned potential PET-MAD-S 1.6 cooled 6 melts of about 101 atoms (starting temperature 3800 to 4500 K) at 83 to 98 K/ps, with its pressure corrected to DFT's, to 45% of their starting temperature, and then to 300 K in a few ps. r²SCAN+rVV10 then relaxed each glass's atoms and volume at 0 K. Springs kept the hot anions from pairing. So fast a quench leaves more disorder than a real glass has, and the composition may really crystallise or unmix. VASP then calculated the cells in r²SCAN+rVV10 at one k-point, without spin. A cell counts as relaxed if no force is over 0.15 eV/Å. A learned potential proposes how the ions follow a strain or a field, and directions in which it slides are pinned. That can leave one cell's modulus a fifth too high. The moduli are Voigt's averages, an upper bound. Neighbours are counted within 1.32 times the cation's usual distance to its three nearest anions, and their means are over the cations. The mean bond length averages each kind of bond's median. The formation energy is from the elements' crystals and molecules, whose runs had their own cutoff and k-meshes, with no correction. The electrons' responses are plain r²SCAN's. The spectrum is of independent electrons on a finer mesh, with the empty bands raised by HSE06's shift. Tauc's line is fitted where α is 30,000 to 200,000 per cm, and no gap is given where it ends well below the cells' lowest transitions. The index is at 633 nm, from ε∞ in a finite field, with that spectrum's dispersion.", "check_against_measurements": {"summary": "Against measurements on dense films and bulk glasses of oxides and oxynitrides, this method's mean error, and its root-mean-square error in a change, were: density 1% low and 5% (45 cases); Young's modulus 18% low and 21% (29 cases); index 1% high and 3% (34 cases); dielectric constant κ 3% low and 37% (76 cases); Tauc gap 13% low and 23% (31 cases, and 1 with no value). Over amorphous materials of all sorts, they were 1% high and 2% for 50 bond lengths, and 1% high and 13% for 53 coordination numbers. No formation energy or thermal conductivity was compared.", "properties": {"density": {"bar": "met", "least_change_taken_as_resolved": "12%"}, "Young's modulus": {"bar": "missed, with an error in a change of 21% (23% among films), against a bar of 11% and 64% for predicting no change", "least_change_taken_as_resolved": "26%"}, "refractive index": {"bar": "missed, with an error in a change of 4.1% among films, against a bar of 3.5% and 19% for predicting no change", "least_change_taken_as_resolved": "7%"}, "dielectric constant κ": {"bar": "missed, with an error in a change of 37% (45% among films), against a bar of 15% and 90% for predicting no change", "least_change_taken_as_resolved": "45%"}, "Tauc gap": {"bar": "missed, with an error in a change of 23%, against a bar of 9% and 39% for predicting no change", "least_change_taken_as_resolved": "26%"}, "mean bond length": {"bar": "missed, with an error in a change of 2.7% among films, against a bar of 2% and 22% for predicting no change", "least_change_taken_as_resolved": "4%"}, "mean coordination number": {"bar": "missed, with an error in a change of 13% (15% among films), against a bar of 10% and 69% for predicting no change", "least_change_taken_as_resolved": "17%"}}}, "density_g_per_cm3": {"mean": 2.38, "standard_error": 0.04, "cells": 6}, "youngs_modulus_gpa": {"mean": 80.284, "standard_error": 3.305, "cells": 6}, "refractive_index": {"mean": 1.502, "standard_error": 0.012, "cells": 4}, "static_dielectric_constant": {"mean": 4.635, "standard_error": 0.119, "cells": 4}, "tauc_gap_ev": {"mean": 6.949, "standard_error": 0.118, "cells": 4}, "mean_coordination": {"mean": 4.089, "standard_error": 0.015, "cells": 6}, "mean_bond_length_angstrom": {"mean": 1.683, "standard_error": 0.002, "cells": 6}, "formation_energy_ev_per_atom": {"mean": -2.984, "standard_error": 0.009, "cells": 6}, "reuss_lower_bound_on_youngs_modulus_gpa": 75.312, "neighbours": {"Al": {"O": {"number": 4.167, "median_distance_angstrom": 1.759}}, "Mg": {"O": {"number": 4.619, "median_distance_angstrom": 2.04}}, "O": {"Al": {"number": 0.254, "median_distance_angstrom": 1.759}, "Mg": {"number": 0.247, "median_distance_angstrom": 2.04}, "Si": {"number": 1.715, "median_distance_angstrom": 1.62}}, "Si": {"O": {"number": 4.012, "median_distance_angstrom": 1.62}}}, "spectrum": {"note": "Near and below the gap it includes the defect states that so fast a quench leaves.", "photon_energy_ev": [5.9, 6.4, 6.9, 7.4, 7.9, 8.4, 8.9, 9.4, 9.9], "epsilon_2": [0.002, 0.011, 0.035, 0.079, 0.137, 0.262, 0.458, 0.629, 0.873]}, "notes_on_the_results": {"remarks": ["HSE06's highest filled and lowest empty levels at Γ, which may be a defect's, lie 6.23, 6.16, 5.33, 5.90 eV apart in the cells. It puts the six levels on each side of the gap 1.14 eV further apart, on average, than r²SCAN does.", "Tauc's line is fitted to the cells' mean r²SCAN spectrum of independent electrons, raised by that much, where α is 30,000 to 200,000 cm⁻¹. α first reaches 10,000 cm⁻¹ at 7.15 eV and 100,000 cm⁻¹ at 8.80 eV.", "The cells' own indices are 1.488, 1.535, 1.507, 1.479, and those cells' mean density is 2.381 g/cm³."]}, "run_times": ["melt and quench on the learned potential PET-MAD-S 1.6 (with VASP's single points, to correct its pressure), 6 runs (100 to 102 atoms): 3,183 to 8,749 s each on 4 vCPUs (AMD EPYC, Intel Xeon).", "r²SCAN+rVV10 relaxation in VASP, 6 runs (100 to 102 atoms): 252 to 607 s each on 16 vCPUs (AMD EPYC).", "r²SCAN response to a field in VASP, 4 runs (100 to 102 atoms): 1,159 to 1,453 s each on 16 vCPUs (AMD EPYC, Intel Xeon).", "r²SCAN response to a field in VASP (again, by damped steps, as the Born charges had missed their sum rule), 3 runs (100 to 102 atoms): 2,326 to 2,534 s each on 16 vCPUs (AMD EPYC).", "r²SCAN+rVV10 force constants in VASP, 4 runs (100 to 102 atoms): 354 to 738 s each on 16 vCPUs (AMD EPYC).", "r²SCAN+rVV10 elastic constants in VASP, 6 runs (100 to 102 atoms): 497 to 924 s each on 16 vCPUs (AMD EPYC, Intel Xeon).", "HSE06 levels in VASP, 4 runs (100 to 102 atoms): 102 to 164 s each on 16 vCPUs (AMD EPYC, Intel Xeon).", "r²SCAN optical spectrum in VASP, 4 runs (100 to 102 atoms): 374 to 702 s each on 16 vCPUs (AMD EPYC)."]}